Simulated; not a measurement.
{"formula": "Cs2LiMo3F12", "space_group": "R-3m", "property": "electric field gradients and quadrupole couplings", "method": {"name": "r²SCAN+U (U = 2.7 eV on Mo)", "program": "dft", "known_error": "In our tests on 74 crystals, none a known magnet or with a U, 83 quadrupole couplings lay typically 10% from the measured ones, but small ones can be far off, and in four salts with nearly degenerate d orbitals Fe's Mössbauer splittings were mostly 1.6 to 3 times too large."}, "notes": ["The gradients are for atoms at rest. Vzz is the tensor's principal value of largest size. A coupling is the size of eQVzz/h, for the isotope's tabulated quadrupole moment Q (Stone, IAEA, INDC(NDS)-0833, 2021). A site's number counts its element's sites in the structure's order.", "The gradients are those of the magnetic state, whose order, uneven filling of the orbitals or slight distortion can give a site a gradient or an asymmetry that the structure's symmetry forbids. Where it makes a site's atoms differ, the largest is given. An NQR line leaves out the hyperfine field of that order, which would split it.", "The remaining notes are on the crystal's structure and ground state.", "The gap in r²SCAN+U may be too narrow, but a U on Mo or W can also open a gap in a crystal that is really a metal.", "r²SCAN+U can choose the wrong magnetic order, or give one to a crystal that really has none."], "caution": "The crystal's structure or ground state is in some doubt; see the notes after the results.", "structure": {"cell": {"a": 7.594, "c": 18.518}, "sites": [["Cs", "6c", 0, 0, 0.3604], ["Li", "3a", 0, 0, 0], ["Mo", "9d", 0.5, 0, 0.5], ["F", "18h", 0.1293, 0.8707, 0.939], ["F", "18h", 0.1337, 0.8663, 0.1957]], "relaxed_in": "r²SCAN+U (U = 2.7 eV on Mo)", "starting_structure": "a calculated one from the Alexandria database"}, "values": {"sites": {"Cs": {"Vzz_1e21_V_per_m2": 2.45, "asymmetry": 0.0, "isotope": "133Cs", "quadrupole_coupling_size_MHz": 0.203, "highest_NQR_line_MHz": 0.043}, "Li": {"Vzz_1e21_V_per_m2": 0.027, "asymmetry": 0.0, "Vzz_axis": "along c", "isotope": "7Li", "quadrupole_coupling_size_MHz": 0.026, "highest_NQR_line_MHz": 0.013}, "Mo": {"Vzz_1e21_V_per_m2": -11.9, "asymmetry": 0.18, "isotope": "95Mo", "quadrupole_coupling_size_MHz": 6.34, "highest_NQR_line_MHz": 1.89}, "F1": {"Vzz_1e21_V_per_m2": 7.53, "asymmetry": 0.18}, "F2": {"Vzz_1e21_V_per_m2": 8.79, "asymmetry": 0.58}}}, "ground_state": {"method": "r²SCAN+U", "program": "dft", "energy_above_hull_meV_per_atom": 10, "magnetic_order": "ferromagnetic", "kind_of_order_is_decided_in_this_method": false}, "notes_on_the_results": {"notes": ["The remaining notes are on the crystal's structure and ground state.", "The magnetic order is undecided, since the lowest states are too close to rank with confidence."]}, "run_times": {"this_property": ["r²SCAN+U single point with electric field gradients (18 atoms, 128 k-points, spin-polarised): 40 s on 16 vCPUs (Intel Xeon)."]}}